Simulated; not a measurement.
{"formula": "Sc2Co17C2", "space_group": "C2/m", "property": "electric field gradients and quadrupole couplings", "method": {"name": "r²SCAN", "program": "dft", "known_error": "In our tests on 74 crystals, none a known magnet or with a U, 83 quadrupole couplings lay typically 10% from the measured ones, but small ones can be far off, and in four salts with nearly degenerate d orbitals Fe's Mössbauer splittings were mostly 1.6 to 3 times too large."}, "notes": ["The gradients are for atoms at rest. Vzz is the tensor's principal value of largest size. A coupling is the size of eQVzz/h, for the isotope's tabulated quadrupole moment Q (Stone, IAEA, INDC(NDS)-0833, 2021). A site's number counts its element's sites in the structure's order.", "The gradients are those of the magnetic state, whose order, uneven filling of the orbitals or slight distortion can give a site a gradient or an asymmetry that the structure's symmetry forbids. Where it makes a site's atoms differ, the largest is given. An NQR line leaves out the hyperfine field of that order, which would split it.", "The remaining notes are on the crystal's structure and ground state.", "r²SCAN puts the magnetic metals Cr, Fe and Co too low in energy beside many of their compounds, so one that has been made can seem unstable, most of all where that element is among its competing phases.", "r²SCAN can give a metal moments that are too large, or that the real one lacks, and can choose the wrong order."], "caution": "Some of these results are doubtful; see the notes after them.", "structure": {"cell": {"a": 9.409, "b": 8.156, "c": 6.384, "beta": 99.78}, "sites": [["Sc", "4i", 0.3407, 0, 0.1518], ["Co", "2a", 0, 0, 0], ["Co", "4f", 0.25, 0.25, 0.5], ["Co", "4h", 0, 0.3108, 0.5], ["Co", "4i", 0.0975, 0, 0.4064], ["Co", "4i", 0.3447, 0, 0.6452], ["Co", "8j", 0.0999, 0.2501, 0.1554], ["Co", "8j", 0.1349, 0.1451, 0.7739], ["C", "4e", 0.25, 0.25, 0]], "relaxed_in": "r²SCAN", "starting_structure": "a guess, made by putting other elements into a known structure and scaling its cell"}, "values": {"sites": {"Sc": {"Vzz_1e21_V_per_m2": 3.64, "asymmetry": 1.0, "isotope": "45Sc", "quadrupole_coupling_size_MHz": 19.3, "highest_NQR_line_MHz": 3.7}, "Co1": {"Vzz_1e21_V_per_m2": 7.88, "asymmetry": 0.57, "isotope": "59Co", "quadrupole_coupling_size_MHz": 80.0, "highest_NQR_line_MHz": 16.6}, "Co2": {"Vzz_1e21_V_per_m2": 7.35, "asymmetry": 0.82, "isotope": "59Co", "quadrupole_coupling_size_MHz": 74.6, "highest_NQR_line_MHz": 14.8}, "Co3": {"Vzz_1e21_V_per_m2": -3.3, "asymmetry": 0.77, "isotope": "59Co", "quadrupole_coupling_size_MHz": 33.5, "highest_NQR_line_MHz": 6.74}, "Co4": {"Vzz_1e21_V_per_m2": 4.07, "asymmetry": 0.4, "isotope": "59Co", "quadrupole_coupling_size_MHz": 41.3, "highest_NQR_line_MHz": 8.7}, "Co5": {"Vzz_1e21_V_per_m2": 5.82, "asymmetry": 0.89, "isotope": "59Co", "quadrupole_coupling_size_MHz": 59.1, "highest_NQR_line_MHz": 11.6}, "Co6": {"Vzz_1e21_V_per_m2": -2.33, "asymmetry": 0.91, "isotope": "59Co", "quadrupole_coupling_size_MHz": 23.7, "highest_NQR_line_MHz": 4.62}, "Co7": {"Vzz_1e21_V_per_m2": -0.9, "asymmetry": 0.94, "isotope": "59Co", "quadrupole_coupling_size_MHz": 9.1, "highest_NQR_line_MHz": 1.77}, "C": {"Vzz_1e21_V_per_m2": -0.27, "asymmetry": 0.71}}}, "ground_state": {"method": "r²SCAN", "program": "dft", "energy_above_hull_meV_per_atom": 106, "magnetic_order": "ferromagnetic"}, "notes_on_the_results": {"notes": ["At Co1, Co2, Co3, Co4, Co5, Co6, Co7 and C, a coarser mesh of k-points may change the gradient by up to a quarter, or by 0.04 × 10²¹ V/m² where it is small.", "Where the asymmetry is near 1, Vzz's sign and axis say little."]}, "run_times": {"this_property": ["r²SCAN single point with electric field gradients, 2 runs (21 atoms, spin-polarised): 3.1 min (384 k-points) and 5.8 min (800 k-points) on 16 vCPUs (Intel Xeon)."]}}